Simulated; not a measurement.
{"formula": "RbZnBe3F9", "space_group": "P-6c2", "property": "point defect", "of": {"defect": "interstitial H"}, "method": {"name": "HSE06 supercell at one k-point, with the atoms held where r²SCAN left them after a search in PBEsol, and corrected for its size", "program": "VASP 6.6.1, with our DFT code for the band gap and the permittivities, and pydefect 0.10.1 for the correction", "known_error": "Hydrogen's levels were 0.09 eV from measured ones on average in eight semiconductors, though in wide gaps it came out deep where a shallow state is also seen."}, "notes": ["Charges from +1 to −1 were calculated, in a supercell of 84 atoms whose images lie 9.7 Å apart. There, at one mean-value k-point, away from Γ, VASP relaxed 13 defect structures with PBEsol, and then, with r²SCAN, the best at each charge that the defect held. A relaxation stops, often at its first step in the second functional, once it is predicted to gain under 4 meV more in the first or 8 meV in the second, and that gain is counted. One that runs out of steps may have up to 50 meV left. The size correction (after Kumagai and Oba) uses a static permittivity of 4.3 to 5.1 by axis.", "Only its likeliest places were calculated, so a lower one may have been missed. Only the nearest neighbours are listed, so longer bonds may be left out.", "The remaining notes are on the crystal's structure and ground state.", "The gap of a halide in r²SCAN is typically 25 to 35% too narrow, by our tests."], "caution": "Some of these results are doubtful; see the notes after them.", "structure": {"cell": {"a": 6.675, "c": 9.674}, "sites": [["Rb", "2a", 0, 0, 0], ["Zn", "2c", "1/3", "2/3", 0], ["Be", "6k", 0.4561, 0.0559, 0.25], ["F", "6k", 0.4249, 0.2766, 0.25], ["F", "12l", 0.0817, 0.4213, 0.1192]], "relaxed_in": "r²SCAN", "starting_structure": "a calculated one from the Materials Project"}, "values": {"host_band_gap_eV": 8.8, "stable_charges": [1, -1], "transition_levels": [{"charges": "+1/-1", "above_valence_band_eV": 6.0, "below_conduction_band_eV": 2.81}]}, "ground_state": {"method": "r²SCAN", "program": "our DFT code", "energy_above_hull_meV_per_atom": 0, "magnetic_order": "none"}, "notes_on_the_results": {"notes": ["VASP then ran HSE06 on three of the defect's structures and on the perfect cell, with the atoms held. Those are the states that were stable in r²SCAN or might become so, and the hybrid hasn't tested any other charge. The valence-band top is the perfect cell's highest level, moved by r²SCAN's step from its k-point to the true top, and the gap of 8.8 eV is HSE06's by our DFT code.", "As the Fermi level rises through the gap, the defect's charge goes from +1 to −1. (+1/−1) lies 6.00 eV above the valence-band top and 2.81 eV below the conduction-band bottom. It takes more than one electron at once (negative U), and there the charge 0 lies 0.12 eV higher.", "Counting from the valence-band top, the study from r²SCAN's energies, in the same gap, has (+1/−1) at 5.91 eV.", "At a charge of +1, it has 2 F at 1.14 Å. At a charge of −1, it has 1 Be at 1.40 Å, and one Be atom has moved 1.1 Å towards it.", "HSE06 often makes so wide a gap too narrow, by a few tenths of an eV or, in the widest, by over 2 eV, so levels may lie further from one edge or both than is given, and one just inside the true gap may be missed."]}, "run_times": {"this_property": ["Our DFT code, r²SCAN single point (28 atoms, 48 k-points): 18 s on 4 vCPUs (Intel Xeon).", "Our DFT code, HSE06 single point with band energies (28 atoms, 18 k-points, bands at 1 k-point): 59 s on 16 vCPUs (Intel Xeon).", "Our DFT code, r²SCAN single point with band energies (28 atoms, 75 k-points, bands at 4 k-points): 26 s on 4 vCPUs (Intel Xeon).", "Our DFT code, r²SCAN DFPT Γ-point phonons, permittivity and Born charges with their ground state (28 atoms, 48 k-points, further k-points of its own for the field's response): 1.8 min on 16 vCPUs (Intel Xeon).", "pydefect, finite-size charge corrections, 15 runs: 2 to 4 s each on 4 vCPUs, summing to 40 s.", "Its runs, timed or not, include those on the perfect crystal, and the semilocal search for the defect's structures."]}}